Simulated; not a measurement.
{"formula": "Ba3Nb16O23", "space_group": "Cmmm", "property": "lattice thermal conductivity", "of": {"temperature_K": 300}, "method": {"name": "the phonons' Boltzmann equation with three-phonon, four-phonon and isotope scattering but none by electrons, and wave-like tunnelling between branches, on forces from r²SCAN", "program": "The DFT code, phono3py 4.13 and FourPhonon 1.3, with our own scripts for the force constants", "known_error": "Our test against measurement left out runs that failed such a check."}, "notes": ["The crystal is taken as perfectly ordered, and any mixing of its elements on one kind of site, as in a solid solution, would usually lower the conductivity, and greatly if their masses differ widely.", "In r²SCAN the crystal has no gap, or one of under 0.1 eV. Heat that electrons carry, which is most of a good metal's, is left out, and so is their scattering of phonons. In our test, InAs, InSb and black phosphorus, whose calculated gaps are under 0.1 eV, came within 13% of their measured conductivities. Cu, TiC and θ-TaN came within 15% of the lattice's part in published calculations that have that scattering, but W was 4 times as high. Al was about 2 to 3.5 times as high as published even without it. TiN, HfN, TaC and NbC, which were checked for their high values, were 4 to 9 times as high as published lattice parts.", "An element's sites are numbered in the order in which the structure lists them.", "The supercells' electrons are smeared by 0.2 eV, which weakens any anomaly that comes from the Fermi surface.", "Wavevectors q are in the reciprocal axes of the conventional cell. After ≡ comes the shortest equivalent one."], "caution": "Some of these results are doubtful; see the notes after them.", "structure": {"cell": {"a": 12.492, "b": 20.965, "c": 4.167}, "sites": [["Ba", "2a", 0, 0, 0], ["Ba", "4i", 0, 0.201, 0], ["Nb", "4h", 0.3274, 0, 0.5], ["Nb", "4j", 0, 0.3989, 0.5], ["Nb", "8p", 0.1711, 0.3983, 0], ["Nb", "8q", 0.1667, 0.3048, 0.5], ["Nb", "8q", 0.169, 0.101, 0.5], ["O", "2c", 0.5, 0, 0.5], ["O", "4g", 0.334, 0, 0], ["O", "4h", 0.1596, 0, 0.5], ["O", "4i", 0, 0.4035, 0], ["O", "4j", 0, 0.1032, 0.5], ["O", "4j", 0, 0.2988, 0.5], ["O", "8p", 0.1598, 0.3005, 0], ["O", "8p", 0.1615, 0.0993, 0], ["O", "8q", 0.1665, 0.1996, 0.5]], "relaxed_in": "r²SCAN", "starting_structure": "a calculated one from the Materials Project"}, "values": {"conductivity_W_per_m_K": null}, "ground_state": {"method": "r²SCAN", "program": "dft", "energy_above_hull_meV_per_atom": 0, "magnetic_order": "none"}, "notes_on_the_results": {"notes": ["The conductivity isn't settled, since the mesh of phonons is too coarse for it.", "The solution itself came to 7.65 W/(m K), as a mean over directions. That and the figures below may be far off, and count as no values. The force constants were fitted to the forces in 36 randomly displaced supercells, without the long-range forces of Born charges, which need a gap.", "By direction, the solution came to 5.36 W/(m K) along a, 5.26 along b and 12.3 along c.", "The heat capacity is 2.56 MJ/(m³ K). In displacements as large as classical thermal motion's, the cubic forces are 14% of the harmonic ones. The strongest bonds set that figure, which says little of a loosely held atom. Over all the modes, most of which carry little heat, the phonons' widths are on average 0.8% of their frequencies. Four-phonon collisions make 4% of the scattering of those that carry the heat.", "Half of the heat is carried by phonons below 76 cm⁻¹, and nine tenths below 239, in a spectrum that reaches 636. Half is carried by free paths of over 32 nm, in modes that hold 1.1% of the heat capacity. Half is carried by phonons that are faster than 3.0 km/s, and half by those that live longer than 14 ps. These medians follow whichever modes still carry the heat, so more scattering can raise them. Those figures are of the mean over directions. In the worst one, half of the heat is carried by modes that hold 0.13% of the heat capacity, and the carriers' velocities have a median component that way of 2.8 km/s, and their lifetimes a median of 26 ps. In the best, those are 2.6%, 1.9 km/s and 7.7 ps.", "By frequency, in steps of 50 cm⁻¹ from zero, the shares of the heat are 29, 27, 18, 9, 8, 2, 1 and 1%, with 5% above 400. By branch, counted from the lowest at each wavevector, the first 6 carry 19, 18, 14, 1, 1 and 1%, and the other 120 together 46%.", "These are the 8 modes with the largest shares of the heat on this mesh of 126 wavevectors, each with its number of equivalent wavevectors, its frequency, speed and lifetime, and their joint share: branch 3 at q = (1/3, 1/3, 0), ×4, 66 cm⁻¹, 5.6 km/s, 26 ps, 4.3%; branch 3 at q = (0, 1/3, 0), ×2, 36 cm⁻¹, 6.6 km/s, 54 ps, 3.4%; branch 2 at q = (1/3, 1/3, 0), ×4, 38 cm⁻¹, 3.4 km/s, 45 ps, 2.9%; branch 3 at q = (1/3, 0, 0), ×2, 58 cm⁻¹, 5.7 km/s, 25 ps, 2.6%; branch 2 at q = (1/3, 0, 0), ×2, 34 cm⁻¹, 3.6 km/s, 61 ps, 2.6%; branch 1 at q = (0, 1/3, 1/7), ×4, 47 cm⁻¹, 3.6 km/s, 29 ps, 2.6%; branch 2 at q = (0, 1/3, 0), ×2, 19 cm⁻¹, 3.5 km/s, 130 ps, 2.5%; branch 1 at q = (0, 1/3, 0), ×2, 19 cm⁻¹, 3.5 km/s, 130 ps, 2.3%. The modes nearest Γ also stand for the longer waves that the mesh misses, so their shares, and those of the lowest frequencies, depend on the mesh.", "It would be 5% higher without four-phonon scattering, 1% higher with one isotope of each element, and 2% lower by relaxation times, which treat every collision as resisting the flow. Tunnelling between modes gives 5% of it, or 0.36 W/(m K), which is left out of the shares of the heat above. Our own correction for the longest sound waves, which phono3py's mesh samples poorly, gives 12% of the conductivity. In grains of 100 nm, whose walls scatter every phonon, it is 5.12 W/(m K), or 67% as much. Of the heat in those grains, tunnelling aside, half is carried below 124 cm⁻¹ and nine tenths below 304, and the lowest three branches carry 32%. With the bulk crystal's tunnelling, the conductivity within such a grain is 2.94 W/(m K) along a, 2.77 along b and 9.65 along c. Tunnelling isn't calculated again for the mean values without four-phonon scattering, with one isotope of each element and in grains, but is held at 0.36 W/(m K).", "By the fitted force constants, the lowest optical mode at Γ is 79 cm⁻¹, moving the atoms mostly along c, with 98% of its kinetic energy on Ba (84% on Ba1 and 13% on Ba2); and the lowest mode of the waves that double the cell, at the zone-boundary point q = (1, 0, 0) ≡ (0, 1, 0), is 49 cm⁻¹, moving the atoms mostly along c, with 66% of its kinetic energy on Nb (18% on Nb3 and 16% on Nb5), 21% on Ba (20% on Ba1) and 13% on O.", "A separate calculation of its harmonic spectrum, by frozen waves, found no imaginary mode at its own wavevectors."]}, "run_times": {"this_property": ["Drawing of randomly displaced supercells: 3 s on 4 vCPUs (AMD EPYC).", "r²SCAN single point, 40 runs: from 46 s (126 atoms, 2×2×2 k-mesh) to 6.2 min (210 atoms, 18 k-points) on 16 vCPUs (AMD EPYC), summing to 89 min.", "phono3py and FourPhonon, phonon Boltzmann transport with three-phonon scattering and randomly sampled four-phonon processes, after a fit of force constants to given forces (42 atoms, 126 three-phonon q-points): 9.1 min on 16 vCPUs (Intel Xeon).", "Together these used 26 vCPU-hours."]}}